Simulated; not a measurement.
{"formula": "Nb3Fe8Pt", "space_group": "P3m1", "property": "electric field gradients and quadrupole couplings", "method": {"name": "r²SCAN", "program": "dft", "known_error": "These runs use the DFT code's usual PAW data, as the ground state did."}, "notes": ["The gradients are for atoms at rest. Vzz is the tensor's principal value of largest size. A coupling is the size of eQVzz/h, for the isotope's tabulated quadrupole moment Q (Stone, IAEA, INDC(NDS)-0833, 2021). A site's number counts its element's sites in the structure's order.", "Spin–orbit coupling is left out, which can move the gradients at and beside Pt. In our tests it moved some heavy elements' by next to nothing, and Bi's in Bi₂Se₃ by over half.", "We haven't compared a gradient at Pt with measurement, so the known error doesn't cover it.", "The gradients are those of the magnetic state, whose order, uneven filling of the orbitals or slight distortion can give a site a gradient or an asymmetry that the structure's symmetry forbids. Where it makes a site's atoms differ, the largest is given. An NQR line leaves out the hyperfine field of that order, which would split it.", "The remaining notes are on the crystal's structure and ground state.", "r²SCAN puts the magnetic metals Cr, Fe and Co too low in energy beside many of their compounds, so one that has been made can seem unstable, most of all where that element is among its competing phases.", "r²SCAN can give a metal moments that are too large, or that the real one lacks, and can choose the wrong order."], "caution": "Some of these results are doubtful; see the notes after them.", "values": {"sites": {"Nb1": {"Vzz_1e21_V_per_m2": 0.07, "asymmetry": 0.0, "isotope": "93Nb", "quadrupole_coupling_size_MHz": 0.51, "highest_NQR_line_MHz": 0.085}, "Nb2": {"Vzz_1e21_V_per_m2": -0.5, "asymmetry": 0.0, "isotope": "93Nb", "quadrupole_coupling_size_MHz": 3.91, "highest_NQR_line_MHz": 0.651}, "Nb3": {"Vzz_1e21_V_per_m2": -0.03}, "Fe1": {"Vzz_1e21_V_per_m2": -5.99, "asymmetry": 0.0}, "Fe2": {"Vzz_1e21_V_per_m2": -6.04, "asymmetry": 0.0}, "Fe3": {"Vzz_1e21_V_per_m2": -4.8, "asymmetry": 0.06}, "Fe4": {"Vzz_1e21_V_per_m2": -4.64, "asymmetry": 0.76}, "Pt": {"Vzz_1e21_V_per_m2": -0.44, "asymmetry": 0.0, "Vzz_axis": "along c (towards a neighbouring Nb)"}}}, "structure": {"cell": {"a": 4.85, "c": 7.896}, "sites": [["Nb", "1a", 0, 0, 0], ["Nb", "1a", 0, 0, 0.3876], ["Nb", "1b", "1/3", "2/3", 0.5233], ["Fe", "1c", "2/3", "1/3", 0.4475], ["Fe", "1c", "2/3", "1/3", 0.9494], ["Fe", "3d", 0.4976, 0.5024, 0.1993], ["Fe", "3d", 0.8351, 0.1649, 0.6989], ["Pt", "1b", "1/3", "2/3", 0.8935]], "relaxed_in": "r²SCAN", "starting_structure": "a calculated one from the Alexandria database"}, "ground_state": {"method": "r²SCAN", "program": "dft", "energy_above_hull_meV_per_atom": 68, "magnetic_order": "ferrimagnetic"}, "notes_on_the_results": {"notes": ["At Pt, a coarser mesh of k-points changes the gradient by 8%.", "By Löwdin's projections in the DFT code, Pt's d orbitals hold 8.94 electrons, and dxy + dx²−y² − (dxz + dyz)/2 − dz² is +0.01, with z along the axis of Vzz. These counts move charge from anions to cations, so they compare only between sites with like neighbours, and to about 0.03 electron. A positive imbalance makes Vzz more positive, but uneven p orbitals, which aren't counted, often outweigh it.", "The gradient at Pt is what is left of large parts that cancel.", "At Nb1, Nb2, Nb3, Fe1, Fe2, Fe3 and Fe4, a coarser mesh of k-points may change the gradient by up to a quarter, or by 0.04 × 10²¹ V/m² where it is small.", "At Nb3 the asymmetry comes out as 0.00, and 93Nb's coupling and highest NQR line as 0.247 and 0.041 MHz. Only Vzz is given as a value, and it shows only that the gradient is near zero, since in a metal so small a one may be mostly the k-mesh's noise.", "The remaining notes are on the crystal's structure and ground state.", "Another structure of this formula, one from OQMD in space group R3m, lies 17 meV per atom below the crystal."]}, "run_times": {"this_property": ["r²SCAN single point with electric field gradients (12 atoms, 1,352 k-points, spin-polarised): 1.9 min on 16 vCPUs (Intel Xeon).", "r²SCAN single point with electric field gradients on a coarser k-mesh as a check (12 atoms, 700 k-points, spin-polarised): 6.8 min on 4 vCPUs (Intel Xeon).", "r²SCAN single point (12 atoms, 800 k-points, spin-polarised): 61 s on 16 vCPUs (AMD EPYC).", "Together these used 74 vCPU-minutes."]}}